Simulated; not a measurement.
{"material": "amorphous Si₄₉N₂₀H₁₇C₁₄ at 2.000 g/cm³", "family": "covalent amorphous films", "design": {"base": "Si", "second": "C", "second_percent": 14, "third": "H", "third_percent": 17, "fourth": "N", "fourth_percent": 20, "packing": 79}, "nominal_atomic_percent": {"C": 14.0, "H": 17.0, "N": 20.0, "Si": 49.0}, "method": "One cell of this glass, which learned potentials quenched from the melt and DFT then relaxed. One cell's values scatter about the glass's. Springs hindered gas molecules from forming while it was hot, and where there is Si they also hinder any O from bonding to C or H. The density is an input. So fast a quench leaves far more dangling bonds than a real film has, and the composition may really crystallise or unmix. VASP then calculated the cells in r²SCAN+rVV10 at one k-point, without spin. A cell counts as relaxed if no force is over 0.15 eV/Å. A learned potential proposes how the ions follow a strain or a field, and directions in which it slides are pinned. That can leave one cell's modulus a fifth too high. The moduli are Voigt's averages, an upper bound. Neighbours are counted within 0.4 Å of the sum of their covalent radii but not across four-membered rings, and their means are over the atoms other than hydrogen. The mean bond length averages each kind of bond's median, and leaves out bonds to hydrogen. The formation energy is from the elements' crystals and molecules, whose runs had their own cutoff and k-meshes, with no correction. The electrons' responses are plain r²SCAN's. The spectrum is of independent electrons on a finer mesh, with the empty bands raised by HSE06's shift. The index is at 633 nm, from ε∞ in a finite field, with that spectrum's dispersion. A defect's absorption can pull a cell's index below √ε∞.", "check_against_measurements": {"summary": "Against measurements on deposited films, at their measured densities, this method's mean error, and its root-mean-square error in a change, were: Young's modulus 15% high and 31% (9 cases, and 4 with no value); index 31% high and 76% (10 cases, and 7 with no value); dielectric constant κ 4% low and 23% (13 cases, and 1 with no value). Over amorphous materials of all sorts, they were 1% high and 2% for 50 bond lengths, and 1% high and 13% for 53 coordination numbers. The index did no better than predicting no change. No formation energy or thermal conductivity was compared.", "properties": {"Young's modulus": {"bar": "missed, with an error in a change of 31%, against a bar of 22% and 143% for predicting no change", "least_change_taken_as_resolved": "37%"}, "dielectric constant κ": {"bar": "missed, with an error in a change of 23%, against a bar of 15% and 40% for predicting no change", "least_change_taken_as_resolved": "27%"}, "mean bond length": {"bar": "missed, with an error in a change of 2.7% among films, against a bar of 2% and 22% for predicting no change", "least_change_taken_as_resolved": "4%"}, "mean coordination number": {"bar": "missed, with an error in a change of 13% (15% among films), against a bar of 10% and 69% for predicting no change", "least_change_taken_as_resolved": "17%"}}, "failed": {"refractive index": "an error in a change of 76%, against a bar of 3.5% and 18% for predicting no change"}}, "atoms_in_the_cell": {"C": 16, "H": 20, "N": 22, "Si": 55}, "density_g_per_cm3": 2.0, "youngs_modulus_gpa": 87.583, "mean_coordination": 3.72, "mean_bond_length_angstrom": 1.961, "formation_energy_ev_per_atom": -0.187, "pressure_gpa": -3.834, "bulk_modulus_gpa": 45.444, "shear_modulus_gpa": 37.15, "failures": [], "structure_from_the_learned_potential": {"cubic_cell_side_angstrom": 11.969, "positions_angstrom": {"C": [[1.656, 0.462, 3.741], [7.824, 2.426, 3.19], [7.51, 4.42, 8.134], [4.193, 7.577, 10.845], [5.723, 4.911, 10.692], [7.736, 2.471, 10.695], [8.083, 4.777, 5.113], [3.623, 10.209, 9.221], [10.458, 4.536, 3.272], [3.269, 4.574, 4.074], [9.882, 2.686, 5.56], [7.105, 1.977, 6.497], [2.037, 11.13, 6.597], [10.01, 2.848, 0.794], [3.011, 2.118, 6.15], [3.69, 5.375, 1.136]], "H": [[3.937, 0.717, 11.299], [9.894, 6.835, 4.739], [11.444, 10.28, 7.266], [3.007, 2.686, 1.413], [11.211, 11.431, 2.823], [10.397, 8.187, 1.745], [10.87, 11.223, 10.236], [6.264, 10.252, 8.59], [9.702, 7.272, 9.344], [5.409, 9.682, 1.887], [8.563, 10.595, 0.363], [6.605, 8.928, 11.236], [0.274, 9.697, 5.06], [11.844, 7.514, 3.203], [1.732, 4.012, 7.642], [0.999, 11.121, 9.158], [3.776, 10.169, 0.075], [7.565, 9.009, 1.51], [6.041, 6.638, 5.225], [1.086, 6.234, 8.02]], "N": [[10.578, 5.689, 0.785], [8.49, 6.542, 2.572], [5.56, 3.121, 0.993], [4.969, 0.334, 7.615], [9.777, 0.811, 7.773], [2.764, 1.104, 8.993], [3.629, 5.601, 8.887], [4.942, 2.361, 3.69], [4.844, 3.04, 8.4], [6.008, 4.981, 3.098], [5.387, 4.12, 5.864], [0.672, 3.83, 5.232], [7.811, 4.569, 0.814], [8.711, 7.412, 11.812], [3.459, 3.241, 10.882], [11.337, 0.126, 5.38], [11.177, 2.053, 3.131], [4.275, 7.272, 3.471], [9.326, 4.845, 10.456], [6.199, 6.878, 0.934], [11.936, 2.099, 7.396], [3.977, 11.899, 2.087]], "Si": [[9.176, 1.562, 11.708], [10.688, 1.334, 6.403], [7.778, 11.863, 0.422], [2.247, 6.703, 8.809], [5.121, 0.721, 3.177], [6.175, 3.406, 7.281], [4.22, 5.687, 2.968], [4.898, 11.071, 4.929], [2.157, 7.442, 11.037], [8.714, 3.551, 9.419], [6.703, 3.682, 11.746], [1.892, 6.141, 1.113], [1.617, 4.992, 4.3], [10.711, 2.025, 8.731], [0.255, 10.748, 6.103], [6.13, 3.147, 2.671], [4.103, 3.264, 4.983], [6.348, 5.236, 4.933], [3.903, 1.705, 7.804], [3.622, 8.669, 8.027], [4.914, 6.272, 11.923], [4.331, 10.237, 2.735], [3.142, 8.446, 3.816], [9.622, 7.039, 1.272], [1.298, 2.989, 6.677], [7.08, 0.71, 10.131], [7.131, 5.775, 1.873], [11.783, 2.635, 1.413], [11.794, 0.469, 3.739], [9.466, 4.504, 0.174], [1.306, 7.11, 3.221], [2.297, 11.4, 8.512], [4.786, 6.966, 9.106], [8.963, 4.882, 6.848], [6.291, 0.269, 6.448], [6.808, 5.791, 9.333], [8.151, 2.828, 5.1], [7.224, 8.166, 0.361], [3.222, 9.691, 5.975], [2.684, 0.417, 5.302], [3.89, 3.578, 0.617], [11.143, 3.398, 4.502], [4.323, 4.165, 9.651], [2.898, 1.59, 10.679], [8.812, 6.542, 10.274], [11.099, 0.663, 10.657], [3.489, 9.311, 10.876], [1.037, 1.046, 0.147], [8.059, 0.739, 7.844], [5.253, 11.273, 9.01], [9.531, 2.945, 2.578], [2.316, 0.336, 2.13], [11.779, 4.951, 1.835], [7.407, 0.537, 2.708], [9.243, 5.751, 3.967]]}}, "structure_relaxed_by_dft": {"cubic_cell_side_angstrom": 11.969, "positions_angstrom": {"C": [[1.655, 0.483, 3.723], [7.807, 2.442, 3.199], [7.53, 4.415, 8.137], [4.18, 7.565, 10.824], [5.726, 4.898, 10.677], [7.718, 2.444, 10.702], [8.104, 4.793, 5.105], [3.624, 10.221, 9.226], [10.508, 4.588, 3.279], [3.279, 4.594, 4.086], [9.895, 2.739, 5.583], [7.13, 1.982, 6.506], [2.025, 11.135, 6.594], [10.002, 2.842, 0.806], [3.021, 2.112, 6.139], [3.668, 5.36, 1.143]], "H": [[3.911, 0.7, 11.295], [9.875, 6.883, 4.744], [11.418, 10.312, 7.299], [2.992, 2.64, 1.38], [11.189, 11.462, 2.806], [10.401, 8.201, 1.726], [10.893, 11.229, 10.209], [6.284, 10.226, 8.613], [9.782, 7.252, 9.403], [5.411, 9.651, 1.851], [8.539, 10.576, 0.408], [6.556, 8.913, 11.222], [0.232, 9.685, 5.09], [11.836, 7.482, 3.206], [1.775, 3.986, 7.698], [0.992, 11.132, 9.17], [3.771, 10.154, 0.103], [7.538, 8.991, 1.503], [6.02, 6.654, 5.222], [1.079, 6.166, 8.045]], "N": [[10.544, 5.695, 0.762], [8.494, 6.536, 2.555], [5.552, 3.125, 0.998], [4.968, 0.314, 7.578], [9.776, 0.828, 7.769], [2.768, 1.113, 8.971], [3.643, 5.592, 8.848], [4.918, 2.364, 3.658], [4.859, 3.025, 8.385], [6.006, 4.991, 3.098], [5.411, 4.11, 5.845], [0.687, 3.868, 5.268], [7.796, 4.552, 0.812], [8.675, 7.392, 11.8], [3.469, 3.245, 10.867], [11.352, 0.152, 5.382], [11.191, 2.088, 3.149], [4.278, 7.3, 3.447], [9.305, 4.824, 10.463], [6.189, 6.85, 0.919], [11.941, 2.107, 7.413], [3.984, 11.895, 2.072]], "Si": [[9.14, 1.539, 11.741], [10.688, 1.355, 6.397], [7.753, 11.84, 0.443], [2.236, 6.663, 8.833], [5.125, 0.724, 3.162], [6.2, 3.408, 7.276], [4.227, 5.711, 2.959], [4.908, 11.064, 4.931], [2.161, 7.439, 11.036], [8.68, 3.531, 9.432], [6.691, 3.666, 11.735], [1.883, 6.155, 1.141], [1.65, 5.042, 4.385], [10.71, 2.017, 8.743], [0.23, 10.757, 6.122], [6.134, 3.172, 2.666], [4.115, 3.261, 4.981], [6.364, 5.251, 4.939], [3.919, 1.692, 7.784], [3.595, 8.666, 8.041], [4.901, 6.249, 11.902], [4.363, 10.239, 2.716], [3.158, 8.469, 3.842], [9.609, 7.056, 1.252], [1.315, 2.996, 6.705], [7.06, 0.662, 10.155], [7.135, 5.767, 1.865], [11.784, 2.65, 1.413], [11.791, 0.486, 3.73], [9.443, 4.487, 0.173], [1.318, 7.141, 3.247], [2.289, 11.41, 8.513], [4.786, 6.97, 9.07], [9.037, 4.853, 6.825], [6.324, 0.256, 6.428], [6.813, 5.793, 9.324], [8.155, 2.849, 5.096], [7.189, 8.151, 0.347], [3.225, 9.708, 5.981], [2.686, 0.423, 5.292], [3.88, 3.569, 0.61], [11.162, 3.437, 4.516], [4.341, 4.159, 9.628], [2.902, 1.598, 10.655], [8.827, 6.527, 10.271], [11.069, 0.659, 10.681], [3.486, 9.308, 10.884], [1.031, 1.073, 0.127], [8.054, 0.738, 7.833], [5.271, 11.264, 8.984], [9.532, 2.965, 2.597], [2.312, 0.323, 2.112], [11.764, 4.96, 1.773], [7.464, 0.487, 2.785], [9.258, 5.782, 3.963]]}}, "run_times": ["melt and quenches on learned NEPs in LAMMPS, and an anneal on PET-MAD-S 1.6, 6 runs (113 to 114 atoms): 5,667 to 5,821 s each on 4 vCPUs (AMD EPYC).", "r²SCAN+rVV10 relaxation in VASP, 6 runs (113 to 114 atoms): 386 to 1,902 s each on 16 vCPUs (AMD EPYC, Intel Xeon).", "r²SCAN response to a field in VASP, 3 runs (114 atoms): 753 to 1,788 s each on 16 vCPUs (Intel Xeon).", "r²SCAN response to a field in VASP (again, by damped steps, as the Born charges had missed their sum rule), 2 runs (114 atoms): 4,118 to 5,188 s each on 16 vCPUs (AMD EPYC).", "r²SCAN+rVV10 force constants in VASP, 2 runs (114 atoms): 676 to 934 s each on 16 vCPUs (AMD EPYC).", "r²SCAN+rVV10 elastic constants in VASP, 6 runs (113 to 114 atoms): 998 to 1,988 s each on 16 vCPUs (AMD EPYC, Intel Xeon).", "HSE06 levels in VASP, 4 runs (113 to 114 atoms): 87 to 733 s each on 16 vCPUs (AMD EPYC, Intel Xeon).", "r²SCAN optical spectrum in VASP, 4 runs (113 to 114 atoms): 464 to 696 s each on 16 vCPUs (AMD EPYC, Intel Xeon).", "r²SCAN response to a field in VASP (again, by damped steps, as the Born charges had missed their sum rule), with no result: 4,775 s on 16 vCPUs (Intel Xeon).", "r²SCAN response to a field in VASP, with no result: 57 s on 16 vCPUs (Intel Xeon)."]}